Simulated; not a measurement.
{"formula": "Ti4Ru5Zn", "space_group": "P4/mmm", "property": "electron–phonon coupling and superconductivity", "method": {"name": "Harmonic phonons and their coupling to the electrons by linear response in r²SCAN, without spin–orbit coupling, and then the isotropic Eliashberg equations, with an assumed μ* of 0.13, the conventional value (arXiv:cond-mat/9604124), which we take at the phonons' root mean square energy", "program": "dft", "known_error": "In our tests on 39 superconductors it gave 0.3 to 5.5 times the measured transition temperature, and typically 1.3 times, on 20 its λ was typically 1.5 times the value inferred from experiment, and a few metals that hardly superconduct, or don't, got transitions of up to 12 K."}, "notes": ["The mesh of phonons stands for a supercell 12 Å wide. The electrons' smearing of 0.4 eV, with which the phonons were calculated, can hide a weak charge-density wave. For the sums over the Fermi surface, the phonons and their coupling were interpolated onto a much denser mesh.", "The anisotropic transition temperature is from equations that let the gap vary over the Fermi surface, and follow the density of states away from the Fermi level.", "With an eighth of the points on the mesh for the Fermi surface, λ comes out within 1%. The full mesh's density of states is within 3% of the converged one. The phonons' own mesh wasn't refined. At q = (0, 0, 0.5), q = (0.5, 0, 0.5) and q = (0.5, 0.5, 0.5) in the reciprocal axes of the cell that is given, where a distortion would double the primitive cell, the phonons are merely interpolated, so an instability there could be missed.", "A transition temperature of zero means that none was found down to 0.1 K."], "caution": "Some of these results are doubtful; see the notes after them.", "values": {"electron_phonon_coupling_lambda": 0.29, "lambda_by_the_element_that_moves": {"Ti": 0.08, "Ru": 0.17, "Zn": 0.04}, "three_lowest_branches_share_of_lambda_percent": 25, "most_strongly_coupled_share_of_the_zone_that_gives_half_of_lambda_percent": 33, "superconducting_temperature_K": 0.0, "superconducting_temperature_at_other_mu_star_K": {"0.10": 0, "0.16": 0}, "superconducting_temperature_anisotropic_K": 0.13, "sommerfeld_coefficient_with_phonon_enhancement_mJ_per_K2_per_mol_of_formula_units": 13, "states_of_both_spins_at_fermi_level_per_eV_per_atom": 0.43, "plasma_energy_eV": 4.7, "root_mean_square_fermi_speed_1e6_m_per_s": 0.53, "coupling_weighted_logarithmic_mean_phonon_energy_meV": 19, "coupling_weighted_root_mean_square_phonon_energy_meV": 22, "lambda_times_mean_square_phonon_energy_meV2": 140, "phonon_energy_below_which_half_of_lambda_lies_meV": 19, "highest_phonon_energy_meV": 47}, "structure": {"cell": {"a": 3.066, "c": 15.115}, "sites": [["Ti", "2g", 0, 0, 0.1028], ["Ti", "2g", 0, 0, 0.308], ["Ru", "1c", 0.5, 0.5, 0], ["Ru", "2h", 0.5, 0.5, 0.2004], ["Ru", "2h", 0.5, 0.5, 0.3996], ["Zn", "1b", 0, 0, 0.5]], "relaxed_in": "r²SCAN", "starting_structure": "a calculated one from the Alexandria database"}, "ground_state": {"method": "r²SCAN", "program": "dft", "energy_above_hull_meV_per_atom": 2, "magnetic_order": "none"}, "notes_on_the_results": {"notes": ["A run warned that the anisotropic equations gave gaps of both signs. An assumed μ* can then stand for too little repulsion, so their transition temperature may be too high."]}, "run_times": {"this_property": ["r²SCAN single point, 2 runs (10 atoms): 6 s (64 k-points) and 25 s (676 k-points) on 4 vCPUs (Intel Xeon).", "r²SCAN relaxation, 2 runs (10 atoms, 4 steps): 9 s (288 k-points) and 15 s (676 k-points) on 16 vCPUs (Intel Xeon).", "r²SCAN DFPT electron–phonon coupling with its ground state, Boltzmann resistivity and Eliashberg equations (10 atoms, 432 k-points, 16-point q-mesh, 8,192-point fine k- and q-mesh): 24 min on 60 vCPUs (Intel Xeon).", "Together these used 24 vCPU-hours."]}}